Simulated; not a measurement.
{"formula": "CaSeO3", "space_group": "P2_1/c", "property": "elastic stiffness", "method": {"name": "r²SCAN, from the stresses under strains of about 1% with the atoms relaxed, at 0 K", "program": "dft", "known_error": "In our tests of r²SCAN on semiconductors and insulators without moments, the bulk modulus was typically 6% from the measured one (167 crystals), and the shear modulus 4%, mostly too high (57)."}, "notes": ["The constants are the independent ones, in Voigt's notation, with x along a and y in the plane of a and b.", "The first three moduli are a polycrystal's, as Hill's means of Reuss's and Voigt's bounds, and they give the sound speeds and the Debye temperature. The hydrostatic bulk modulus is a single crystal's, in the limit of zero pressure. The minimum conductivity is Cahill's estimate of what vibrations alone would carry in the same solid fully disordered, at high temperature, and isn't the crystal's.", "An elastically stable crystal can still have unstable vibrations.", "The remaining notes are on the crystal's structure and ground state.", "The gap in r²SCAN is typically 20 to 30% too narrow, by our tests."], "caution": "The crystal's structure or ground state is in some doubt; see the notes after the results.", "structure": {"cell": {"a": 6.4, "b": 6.795, "c": 8.184, "beta": 127.21}, "sites": [["Ca", "4e", 0.1502, 0.1282, 0.3757], ["Se", "4e", 0.3548, 0.6624, 0.5976], ["O", "4e", 0.0862, 0.6853, 0.9812], ["O", "4e", 0.2108, 0.028, 0.9307], ["O", "4e", 0.3972, 0.5837, 0.8129]], "relaxed_in": "r²SCAN", "starting_structure": "a calculated one from the Materials Project"}, "values": {"bulk_modulus_GPa": 62.1, "shear_modulus_GPa": 36.4, "young_modulus_GPa": 91.4, "poisson_ratio": 0.25, "elastically_stable": true, "elastic_constants_GPa": {"C11": 86.7, "C12": 36.9, "C13": 23.2, "C22": 162, "C23": 36.4, "C33": 149, "C44": 41.1, "C55": 21.6, "C66": 32.2, "C15": -7.9, "C25": -6.7, "C35": -0.4, "C46": -3.7}, "density_g_per_cm3": 3.91, "hydrostatic_bulk_modulus_GPa": 58.6, "bulk_modulus_bounds_GPa": [58.6, 65.7], "shear_modulus_bounds_GPa": [33.7, 39.1], "universal_anisotropy_index": 0.92, "bulk_over_shear_modulus": 1.71, "young_moduli_along_x_y_z_GPa": [74.7, 141, 138], "linear_compressibilities_along_x_y_z_per_TPa": [9.38, 3.22, 4.46], "longitudinal_sound_speed_km_per_s": 5.32, "transverse_sound_speed_km_per_s": 3.05, "mean_sound_speed_km_per_s": 3.39, "debye_temperature_K": 417, "minimum_lattice_thermal_conductivity_W_per_m_K": 1.1}, "ground_state": {"method": "r²SCAN", "program": "dft", "energy_above_hull_meV_per_atom": 0, "magnetic_order": "none"}, "notes_on_the_results": {"notes": ["The remaining notes are on the crystal's structure and ground state.", "Learned potentials relaxed some other structures of this formula and put them higher, and DFT didn't calculate them, so one may still be lower."]}, "run_times": {"this_property": ["r²SCAN relaxation in a fixed cell for the elastic constants, 9 runs (20 atoms, 72 k-points): from 6 s (2 steps) to 24 s (6 steps) on 16 vCPUs (AMD EPYC), summing to 2.5 min."]}}